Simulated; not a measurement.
{"formula": "BaNiZn3", "space_group": "Cmcm", "property": "optical response and colour of a metal", "method": {"name": "r²SCAN", "program": "dft", "known_error": "In our tests on 21 metals, its reflectance near 633 nm missed the measured one by 4 percentage points in the median, but by 19 to 28 in copper, TiN and AuAl₂, and in an earlier test by 38 in VN."}, "notes": ["The spectrum is that of independent particles, without local fields or spin–orbit coupling. The free electrons' damping isn't calculated, but taken as 0.1 eV. The transitions between bands are smeared by 0.1 eV, and their lifetimes, which would smooth peaks and dips, are left out.", "A reflectance is a flat surface's at normal incidence, and the colour is that of its mirror reflection in daylight. They and ε are means over polarisations. The film is free-standing and has that mean ε, and the sunlight is AM1.5G. The sphere is far smaller than the wavelength, and a value for a range is a mean over photon energy.", "The lowest plasmon is taken as the first energy at which ε₁ rises through zero with an ε₂ under 2, or under 5 if that zero is sharp. The strongest peak of energy loss can lie far higher. Over 8 eV ε₁ often grazes zero, so the plasmon can be many eV wide, and another zero could have counted. Its energy hasn't been tested against measurement."], "caution": "The crystal's structure or ground state is in some doubt; see the notes after the results.", "structure": {"cell": {"a": 6.577, "b": 11.478, "c": 5.184}, "sites": [["Ba", "4c", 0, 0.392, 0.25], ["Ni", "4a", 0, 0, 0], ["Zn", "4c", 0, 0.8095, 0.25], ["Zn", "8g", 0.1991, 0.1381, 0.25]], "relaxed_in": "r²SCAN", "starting_structure": "a calculated one from the Alexandria database"}, "values": {"unscreened_plasma_energy_of_free_electrons_eV": 3.6, "least_unscreened_plasma_energy_over_polarisations_eV": 2.93, "polarisation_of_plasmon_and_onset": "along b", "lowest_plasmon_eV": 10.66, "interband_onset_eV": null, "reflectance_percent": {"450 nm": 55, "550 nm": 54, "633 nm": 59, "650 nm": 60}, "permittivity_at_633_nm": {"ε1": -4.6, "ε2": 18}, "interband_ε2": {"0.5 eV": 70, "0.75 eV": 47, "1 eV": 37, "1.25 eV": 32, "1.5 eV": 25, "2 eV": 17, "3 eV": 11, "5 eV": 4.5}, "plasmonic_quality_−ε1/ε2_at_633_nm": 0.26, "colour_CIELAB": {"L*": 80, "a*": 2, "b*": 0, "C*": 2}, "sunlight_absorbed_by_an_opaque_piece_percent": 39, "daylight_through_a_10_nm_film_percent": 26, "width_of_hyperbolic_range_eV": 0.0, "absorption_of_a_small_sphere_in_water_um2_per_um3": {"400 to 700 nm": 18, "700 to 1350 nm": 5.0}, "mean_interband_ε2_from_800_to_2500_nm": 40}, "ground_state": {"method": "r²SCAN", "program": "dft", "energy_above_hull_meV_per_atom": 70, "magnetic_order": "none"}, "notes_on_the_results": {"notes": ["The free electrons' plasma energy is 3.60 eV (3.6 along a, 4.1 along b and 2.9 along c). The plasmon is given for light polarised along b, where the crystal conducts best. With the transitions between bands, the lowest plasmon lies at 10.66 eV, where that polarisation's ε₁ rises through zero and ε₂, with the free electrons' part, is 1.1.", "For light polarised along b, the ε₂ of the transitions between bands is already over 1 at 0.3 eV, the lowest energy that is looked at, so no onset is given. A clear window, in which it stays under 1 just above the plasmon, is looked for only where the plasmon lies under 5 eV.", "At 633 nm, by axis, ε is −2.6 + 14i along a, −13 + 15i along b and 1.6 + 24i along c. Depending on the polarisation, it reflects 52% along a, 70% along b and 55% along c, a contrast of 17 points by the unrounded values.", "The absorption of a small sphere of it in water has no strong, clear peak between 0.5 and 5 eV, but rises to 119 μm² per μm³ by 5 eV. The sphere's plasmon needs ε₁ near −3.5 and a small ε₂.", "From 0.47 eV to 2.05 eV, ε₁ is negative for one polarisation and positive for another. But to count as hyperbolic it has to be larger in size than ε₂ in both, and no such range is 0.05 eV wide. Within that stretch it comes nearest at 0.76 eV, where ε is −9.8 + 55i along a, −33 + 55i along b and 9.5 + 40i along c.", "The remaining notes are on the crystal's structure and ground state.", "Another structure of this formula, one from Alexandria in space group Pm-3m, lies 35 meV per atom below the crystal."]}, "run_times": {"this_property": ["r²SCAN single point with independent-particle optics (10 atoms, 336 k-points, 168-point k-mesh for the optics, 142 bands, k·p interpolation between the k-points): 3.0 min on 4 vCPUs (Intel Xeon)."]}}